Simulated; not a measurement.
{"formula": "RbCl", "space_group": "Fm-3m", "property": "the gap in a hybrid made for molecules, with unscreened exchange at long range", "method": {"name": "a long-range corrected hybrid, starting from the crystal as relaxed in r²SCAN+rVV10", "program": "dft", "settings": {"hybrid": "LC-wPBE"}, "run_in": "LC-ωPBE", "as_run": ["The DFT code calculated the crystal as relaxed in r²SCAN+rVV10, with no atom moved, in LC-ωPBE, which has no exact exchange at short range and 100% at long range, on PBE."], "in_general": "CAM-B3LYP (Yanai et al., 2004) and LC-ωPBE (Vydrov and Scuseria, 2006) lack a crystal's screening. Spin–orbit coupling and zero-point motion are left out. Allowing for those, in our tests CAM-B3LYP's gaps were 1 to 3 eV too wide in semiconductors and main-group oxides, and LC-ωPBE's 4 to 5, reaching 5 and 7 with partly filled d shells. CAM-B3LYP was within about 1 eV in alkali halides and alkaline-earth fluorides. The DFT code gives the levels and the moments. Our own scripts find the band edges, taking levels between the k-mesh's points from a like hybrid of shorter range."}, "notes": ["The DFT code calculated the crystal as relaxed in r²SCAN+rVV10, with no atom moved, in LC-ωPBE, which has no exact exchange at short range and 100% at long range, on PBE."], "structure": {"cell": {"a": 6.547}, "sites": [["Rb", "4a", 0, 0, 0], ["Cl", "4b", 0.5, 0.5, 0.5]], "relaxed_in": "r²SCAN+rVV10", "starting_structure": "a measured one from the Crystallography Open Database"}, "values": {"band_gap_by_LC-ωPBE_in_eV": 11.72}, "notes_on_the_results": {"notes": ["Band gap (LC-ωPBE): 11.72 eV, direct, at Γ. r²SCAN+rVV10's own gap is 5.53 eV, and direct."]}, "run_times": {"this_calculation": ["LC-ωPBE single point (2 atoms, 4×4×4 k-mesh): 3 s on 16 vCPUs (Intel Xeon)."]}}